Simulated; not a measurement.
{"formula": "BaTiSi3O9", "space_group": "P-6c2", "property": "relaxed structure and ground state", "method": {"name": "RPBE", "program": "dft", "in_general": "The crystal is relaxed with density functional theory in a plane-wave PAW code, using RPBE, a GGA functional, with spin. DFT starts from a learned potential's guess (PET-MAD or PET-OMat) where that lies near the starting structure, and from the starting structure too where the guess goes far. A few collinear magnetic orders are tried wherever a moment survives, and the relaxation keeps the starting symmetry unless such an order lowers it. All this is at 0 K, for perfectly ordered crystals, without zero-point energy, spin–orbit coupling, a Hubbard U or long-range dispersion forces."}, "structure": {"cell": {"a": 6.783, "c": 9.952}, "sites": [["Ba", "2a", 0, 0, 0], ["Ti", "2c", "1/3", "2/3", 0], ["Si", "6k", 0.4504, 0.0455, 0.25], ["O", "6k", 0.4129, 0.2711, 0.25], ["O", "12l", 0.0954, 0.4228, 0.1132]], "relaxed_in": "RPBE", "starting_structure": "a measured one from the Crystallography Open Database", "before_relaxation": {"space_group": "P-6c2", "cell": {"a": 6.641, "c": 9.759}, "sites": [["Ba", "2a", 0, 0, 0], ["Ti", "2c", "1/3", "2/3", 0], ["Si", "6k", 0.4484, 0.0439, 0.25], ["O", "6k", 0.4132, 0.2726, 0.25], ["O", "12l", 0.0969, 0.4213, 0.1128]]}}, "values": {"volume_Å3_per_atom": 14.16, "density_g_per_cm3": 3.46, "formation_energy_eV_per_atom": -2.779, "band_gap_eV": 3.04, "least_direct_gap_eV": 3.06, "magnetic_order": "none"}, "measured": ["Measured at an unlisted temperature: a = 6.641 Å and c = 9.759 Å (Fischer, Zeitschrift für Kristallographie 129, 222, 1969; COD 9008168). The relaxed volume is 6.4% larger. In the measured cell, the relaxed fractional coordinates put every atom within 0.02 Å of its measured place."], "notes_on_the_results": {"notes": ["Relaxed BaTiSi₃O₉: space group P-6c2, 28 atoms in the primitive cell, 14.16 Å³ per atom, 3.46 g/cm³", "Neighbours: Ba has 12 O (6 at 2.84 and 6 at 3.50 Å). Ti has 6 O at 1.98 Å [TiO₆ octahedron]. Si has 4 O (2 at 1.63, 1 at 1.66 and 1 at 1.67 Å) [SiO₄ tetrahedron, angles 106 to 113°]. O1 has 2 Si at 1.66 and 1.67 Å (132° apart) and 2 Ba at 3.50 Å. O2 has 1 Si at 1.63 Å, 1 Ti at 1.98 Å (Si–O–Ti 137°) and 1 Ba at 2.84 Å. The shortest Si–Si distance is 3.05 Å, Ti–Si 3.37 Å, Ba–Si 3.83 Å and Ba–Ti 3.92 Å.", "Formation energy: −2.779 eV per atom, from bcc Ba (space group Im-3m), hcp Ti (space group P6_3/mmc), Si (space group Fd-3m) and O₂ molecules.", "Magnetism: no moments survive from a start with parallel spins.", "Band gap (RPBE): 3.04 eV, indirect, from M to Γ. The least direct gap is 3.06 eV, at M."]}, "run_times": {"this_calculation": ["RPBE single point, 2 runs (28 atoms): 17 s (48 k-points, spin-polarised) and 21 s (144 k-points) on 4 vCPUs (AMD EPYC).", "RPBE relaxation (28 atoms, 48 k-points, 7 steps): 19 s on 4 vCPUs (AMD EPYC).", "RPBE single point with band energies (28 atoms, 48 k-points, bands at 33 k-points): 9 s on 16 vCPUs (AMD EPYC).", "RPBE single point with band energies (28 atoms, 48 k-points, bands at 11 k-points): 14 s on 4 vCPUs (AMD EPYC).", "Together these used 7.1 vCPU-minutes."]}}